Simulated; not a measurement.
{"film": "amorphous HfAl₂O₅", "guest": "Nb", "method": "Plane-wave PAW DFT in our DFT code, at Γ, in fixed periodic cells with one added atom of the guest. Many starts were proposed by a learned potential, and r²SCAN found every structure here, with a cutoff of 330 eV, coarse grids and a held total spin. Energies are single points at those structures, with a free spin and the program's search for lower electronic states, in r²SCAN, r²SCAN+rVV10 and PBEsol at 570 eV, and in HSE06 and DD-PBE0 at 510 eV. (The cutoffs are smooth, and the program's warnings quote their upper ends, 10% higher.) Another method may prefer another site, spin or path than r²SCAN's. DD-PBE0 is PBE0 with 1/ε∞ of exact exchange, here 0.3. A full shell with a wide gap was tested for a magnetic state only in r²SCAN. There is no spin–orbit coupling, and no thermal or zero-point term. A cell's highest filled and lowest empty Kohn–Sham levels are given where they lie at the guest, shifted for its images, which can put them outside the gap.", "cells": "The film is modelled by 6 periodic cells, with no surface, which were chosen from 8 for a low energy and a wide gap. First the learned potential PET-MAD-S 1.6 quenched them from the melt at a median rate of about 70 K/ps, with springs to keep hot anions from pairing. r²SCAN, in an earlier build of our DFT code, then aged each by keeping whichever of over 100 local disturbances lowered it, and r²SCAN+rVV10 relaxed it to zero stress. This record uses 2 of them.", "check_against_measurements": "We found no measured energy of solution or charge level to check these against. Ten ions' bonds in silica, two silicate glasses and As₂Se₃ were a mean of 3.7% from those in X-ray absorption, and mostly too long, which missed our mark of 3%. The measured ions have compensating charges nearby, which these lack, and six are in a glass of another composition.", "known_errors": "Cells scatter by a median 0.14 eV, and in 10 trials another seed's first search moved the stablest energy by a mean of 0.15 eV (each about 6% of a typical one), and at worst by 0.65 eV. In cells four times as large, 9 energies at charge +1 moved by a mean of 0.02 eV (about 1%), 16 at +2 by 0.10 eV (2%), and 10 at higher charges by 0.25 eV (5%), and at worst by 0.53 eV. About a tenth of charged sites have a potential that is centred away from the guest, and can be further off. VASP's r²SCAN, at the same structures, differed from 21 energies of solution by a mean of 0.04 eV (1.5%). A search twice as hard found a site over 0.1 eV lower for 16 of 81 charges, and ended that much higher for 3. Real films have rarer and deeper sites, and other defects, than a few small cells do, and their density may differ.", "film_alone": {"atoms_in_a_cell": {"Al": 28, "Hf": 14, "O": 70}, "density_g_per_cm3": 5.83, "r²SCAN_permittivity_at_Γ_as_a_median_of_three_cells": {"static": 13.56, "optical": 3.38}, "gap_at_Γ_eV": {"r²SCAN": 4.77, "r²SCAN+rVV10": 4.72, "PBEsol": 4.12, "HSE06": 5.89, "DD-PBE0": 7.15}}, "definitions": "An energy of solution is that of moving one atom from its own crystal (bcc Nb, relaxed in each semilocal method on a dense mesh), or from the vacuum, to the lowest site found in a cell. Any electrons go to or from the middle of that method's gap. A real contact sets another Fermi level, and each eV higher adds the charge × 1 eV, so a negative energy needn't mean that the metal dissolves. A charge is the whole cell's, and needn't be the guest's oxidation state. Its images are corrected by Kumagai and Oba's scheme. Charges from 0 to +5 were tried. A learned potential relaxed over 100 starts in a cell, in its voids and its bonds, and at each charge r²SCAN relaxed the lowest few and some others. In cell 2 r²SCAN also started from low sites found there for Ni, Ta and Sn. The guest replaces no atom, so a slow reaction with the film could end lower. A charge has values only if r²SCAN leaves no loose electron, hole or spin in the film in at least half of the cells, though the film's own bonds may take up or give a pair of electrons. A level under 0 or over the gap lies in a band. Two of the film's atoms count as bonded up to 0.33 Å over their covalent radii's sum, unless both are Si, Ge, B or P and they share two or more N, O or C neighbours. A bond is listed as broken or made only if their distance also changes by over 0.5 Å, and a metal's contacts with metals, Si or Ge aren't listed.", "stablest_charge_at_mid-gap": {"r²SCAN": "+4", "r²SCAN+rVV10": "+4", "PBEsol": "+4", "HSE06": "+4", "DD-PBE0": "+4"}, "its_mean_energy_of_solution_eV": {"from_its_crystal": {"r²SCAN": -0.59, "r²SCAN+rVV10": -0.82, "PBEsol": -0.32}, "from_the_free_atom": {"r²SCAN": -7.01, "r²SCAN+rVV10": -7.58, "PBEsol": -8.02, "HSE06": -7.77, "DD-PBE0": -8.11}}, "references'_moments_μB": {"the_free_atom": 5.0}, "mean_charge_levels_over_the_valence_edge_eV": {"r²SCAN": {"+5/+4": 1.99, "+4/+2": 2.77, "+2/+1": 3.28, "+1/0": 3.86}, "r²SCAN+rVV10": {"+5/+4": 1.98, "+4/+2": 2.75, "+2/+1": 3.27, "+1/0": 3.84}, "PBEsol": {"+5/+4": 1.94, "+4/+3": 2.36, "+3/+2": 2.53, "+2/+1": 2.96, "+1/0": 3.29}, "HSE06": {"+5/+4": 2.64, "+4/+2": 3.62, "+2/+1": 4.12, "+1/0": 4.72}, "DD-PBE0": {"+5/+4": 3.26, "+4/+2": 4.35, "+2/+1": 4.84, "+1/0": 5.5}}, "methods_agree_on": {"the_stablest_charge": true, "the_sign_from_its_crystal": true, "the_sign_from_the_free_atom": true}, "by_charge": {"0": {"mean_from_its_crystal_eV": {"r²SCAN": 2.55, "r²SCAN+rVV10": 2.34, "PBEsol": 2.57}, "mean_from_the_free_atom_eV": {"r²SCAN": -3.87, "r²SCAN+rVV10": -4.42, "PBEsol": -5.14, "HSE06": -3.46, "DD-PBE0": -3.36}, "r²SCAN_lowest_sites": {"cell 1": {"from_its_crystal_eV": 3.6, "film's_bonds_changed": {"broken": {"Al–O": 6, "Hf–O": 3}, "made": {"Al–O": 2, "Hf–O": 7}}, "neighbours_Å": "O 2.09, O 2.15, O 2.18, O 2.19, O 2.27, O 2.29, Hf 2.72", "guest's_Bader_charge_e": 1.32, "cell's_moment_μB": 1.0, "guest's_Hirshfeld_moment_μB": 0.61, "highest_filled_level": {"over_the_film's_valence_edge_eV": 3.28, "share_on_the_guest": 0.43}, "lowest_empty_level": {"over_the_film's_valence_edge_eV": 4.1, "share_on_the_guest": 0.38}, "atoms_within_3.6_Å_of_the_guest_xyz": "O -0.04 0.30 2.07; O -1.38 1.36 -0.92; O 1.54 0.63 -1.41; O -0.90 -1.70 -1.05; O 0.64 2.09 0.63; O 1.32 -1.86 0.22; Hf -1.44 1.86 1.36; Hf -2.64 -0.39 -0.92; Hf -1.06 -2.44 0.99; Al 1.61 1.30 2.07; Hf 0.99 2.57 -1.68; O 2.97 0.23 1.48; Al 2.96 -1.42 0.73; Al -0.27 -2.06 -2.68; O -2.96 -1.89 0.56"}, "cell 2": {"from_its_crystal_eV": 1.5, "film's_bonds_changed": {"broken": {"Al–O": 9, "Hf–O": 8}, "made": {"Al–O": 13, "Hf–O": 5}}, "neighbours_Å": "O 2.08, O 2.22, O 2.22, O 2.25, Hf 2.89", "guest's_Bader_charge_e": 0.95, "cell's_moment_μB": 3.0, "guest's_Hirshfeld_moment_μB": 1.92, "highest_filled_level": {"over_the_film's_valence_edge_eV": 3.21, "share_on_the_guest": 0.56}, "lowest_empty_level": {"over_the_film's_valence_edge_eV": 4.22, "share_on_the_guest": 0.3}, "atoms_within_3.6_Å_of_the_guest_xyz": "O 0.14 -1.85 0.95; O -1.00 0.89 1.77; O -0.25 2.19 -0.25; O 0.39 -1.40 -1.72; Hf 2.57 0.35 1.28; Hf 1.75 -2.38 -0.32; O 1.24 -0.19 2.76; Hf -2.21 2.09 0.58; O -3.09 0.04 0.41; Al 1.34 2.96 -0.12; Al -0.57 2.69 -1.97; O 1.94 2.42 1.42; Hf 0.70 -0.16 -3.40; O -2.38 -1.52 -2.07; Al -0.92 -2.63 -2.19; O -2.27 2.29 -1.55"}}}, "+1": {"mean_from_its_crystal_eV": {"r²SCAN": 1.07, "r²SCAN+rVV10": 0.86, "PBEsol": 1.34}, "mean_from_the_free_atom_eV": {"r²SCAN": -5.35, "r²SCAN+rVV10": -5.9, "PBEsol": -6.36, "HSE06": -5.24, "DD-PBE0": -5.29}, "r²SCAN_lowest_sites": {"cell 1": {"from_its_crystal_eV": 1.8, "charge_correction_in_that_eV": 0.16, "film's_bonds_changed": {"broken": {"Al–O": 16, "Hf–O": 7}, "made": {"Al–O": 10, "Hf–O": 7}}, "neighbours_Å": "O 2.08, O 2.10, O 2.16, O 2.19, O 2.29", "guest's_Bader_charge_e": 1.46, "cell's_moment_μB": 2.0, "guest's_Hirshfeld_moment_μB": 1.35, "highest_filled_level": {"over_the_film's_valence_edge_eV": 3.01, "share_on_the_guest": 0.61}, "atoms_within_3.6_Å_of_the_guest_xyz": "O 0.40 1.32 1.56; O -0.72 -0.60 -1.88; O 1.05 -1.56 1.06; O 1.15 1.65 -0.88; O -1.54 -1.63 0.50; Al 0.44 2.89 0.15; Hf -1.57 1.56 1.97; O 2.90 -0.29 -0.63; Al -0.31 -2.62 1.41; Al -1.86 -2.05 -1.38; Hf -2.07 0.93 -2.29; Hf 2.96 -0.85 1.30; O -0.27 -3.03 -1.41; Al 2.97 1.52 -0.64; O -1.73 2.78 -1.42; Hf 0.55 -1.81 -3.04; O 3.10 1.33 1.23"}, "cell 2": {"from_its_crystal_eV": 0.34, "charge_correction_in_that_eV": 0.12, "film's_bonds_changed": {"broken": {"Al–O": 10, "Hf–O": 8}, "made": {"Al–O": 13, "Hf–O": 6}}, "neighbours_Å": "O 2.03, O 2.13, O 2.22, O 2.23, O 2.35, Hf 2.85", "guest's_Bader_charge_e": 1.36, "cell's_moment_μB": 2.0, "guest's_Hirshfeld_moment_μB": 1.31, "highest_filled_level": {"over_the_film's_valence_edge_eV": 2.82, "share_on_the_guest": 0.6}, "lowest_empty_level": {"over_the_film's_valence_edge_eV": 3.95, "share_on_the_guest": 0.32}, "atoms_within_3.6_Å_of_the_guest_xyz": "O 0.03 -1.96 0.53; O -1.07 1.11 1.47; O 0.16 -1.05 -1.95; O -0.24 2.11 -0.68; O 1.06 -0.17 2.09; Hf 2.68 0.43 0.86; Hf 1.77 -2.25 -0.74; O -3.11 0.07 0.02; Hf -2.25 2.17 0.17; O 1.95 2.49 1.00; Al 1.28 3.04 -0.51; Hf -0.57 0.49 3.37; Hf 0.96 -2.26 2.42"}}}, "+2": {"mean_from_its_crystal_eV": {"r²SCAN": 0.18, "r²SCAN+rVV10": -0.04, "PBEsol": 0.45}, "mean_from_the_free_atom_eV": {"r²SCAN": -6.24, "r²SCAN+rVV10": -6.8, "PBEsol": -7.26, "HSE06": -6.42, "DD-PBE0": -6.56}, "r²SCAN_lowest_sites": {"cell 1": {"from_its_crystal_eV": 0.62, "charge_correction_in_that_eV": 0.51, "film's_bonds_changed": {"broken": {"Al–O": 16, "Hf–O": 6}, "made": {"Al–O": 10, "Hf–O": 6}}, "neighbours_Å": "O 2.11, O 2.14, O 2.15, O 2.19, O 2.36, O 2.47", "guest's_Bader_charge_e": 1.7, "cell's_moment_μB": 3.0, "guest's_Hirshfeld_moment_μB": 1.9, "highest_filled_level": {"over_the_film's_valence_edge_eV": 2.96, "share_on_the_guest": 0.62}, "atoms_within_3.6_Å_of_the_guest_xyz": "O -1.03 -0.55 -1.75; O 0.85 -1.55 1.20; O 0.85 1.86 -0.66; O -0.28 1.35 1.70; O -1.76 -1.41 0.70; O 2.44 -0.11 -0.37; Al -0.07 2.97 0.35; Al -0.59 -2.44 1.64; Al -2.15 -1.93 -1.17; Al 2.65 1.72 -0.34; Hf 2.69 -0.76 1.56; O -0.58 -2.94 -1.18; Hf -2.34 1.03 -2.01; Hf 0.32 -1.73 -2.75; O 2.66 1.41 1.52; O 1.66 -0.15 -3.02; O -1.84 2.84 -0.95; Al 2.95 -0.67 -1.94"}, "cell 2": {"from_its_crystal_eV": -0.25, "charge_correction_in_that_eV": 0.5, "film's_bonds_changed": {"broken": {"Al–O": 10, "Hf–O": 8}, "made": {"Al–O": 13, "Hf–O": 5}}, "neighbours_Å": "O 1.98, O 2.05, O 2.07, O 2.20, O 2.31", "guest's_Bader_charge_e": 1.67, "cell's_moment_μB": 1.0, "guest's_Hirshfeld_moment_μB": 0.67, "highest_filled_level": {"over_the_film's_valence_edge_eV": 2.07, "share_on_the_guest": 0.55}, "lowest_empty_level": {"over_the_film's_valence_edge_eV": 3.21, "share_on_the_guest": 0.58}, "atoms_within_3.6_Å_of_the_guest_xyz": "O 0.02 -1.89 0.57; O -1.12 0.93 1.44; O 0.15 -0.90 -1.86; O -0.22 2.09 -0.65; O 1.07 -0.10 2.04; Hf 1.79 -2.23 -0.71; Hf 2.77 0.47 0.92; O -3.13 0.09 0.03; Hf -2.27 2.16 0.17; O 1.96 2.51 1.01; Al 1.29 3.07 -0.49; Hf 0.99 -2.23 2.45; Hf -0.55 0.51 3.40"}}}, "+3": {"mean_from_its_crystal_eV": {"r²SCAN": -0.14, "r²SCAN+rVV10": -0.38, "PBEsol": -0.02}, "mean_from_the_free_atom_eV": {"r²SCAN": -6.57, "r²SCAN+rVV10": -7.15, "PBEsol": -7.73, "HSE06": -7.0, "DD-PBE0": -7.2}, "r²SCAN_lowest_sites": {"cell 1": {"from_its_crystal_eV": -0.16, "charge_correction_in_that_eV": 1.12, "film's_bonds_changed": {"broken": {"Al–O": 16, "Hf–O": 5}, "made": {"Al–O": 11, "Hf–O": 6}}, "neighbours_Å": "O 2.00, O 2.08, O 2.08, O 2.15, O 2.27, O 2.53", "guest's_Bader_charge_e": 2.07, "cell's_moment_μB": 2.0, "guest's_Hirshfeld_moment_μB": 1.36, "highest_filled_level": {"over_the_film's_valence_edge_eV": 2.04, "share_on_the_guest": 0.58}, "lowest_empty_level": {"over_the_film's_valence_edge_eV": 3.26, "share_on_the_guest": 0.53}, "atoms_within_3.6_Å_of_the_guest_xyz": "O 0.83 -1.47 1.08; O -0.95 -0.41 -1.80; O -0.30 1.38 1.52; O 0.80 1.84 -0.77; O -1.73 -1.33 0.62; O 2.48 -0.08 -0.50; Al -0.60 -2.42 1.53; Al -0.08 3.05 0.18; Al -2.13 -1.83 -1.29; O -0.54 -2.81 -1.29; Hf 2.76 -0.68 1.43; Al 2.63 1.76 -0.49; O 2.66 1.47 1.38; Hf -2.33 1.11 -2.20; Hf 0.32 -1.64 -2.95; O 1.66 -0.06 -3.16; O -1.83 2.88 -1.11"}, "cell 2": {"charge_correction_in_that_eV": 1.14, "film's_bonds_changed": {"broken": {"Al–O": 10, "Hf–O": 8}, "made": {"Al–O": 13, "Hf–O": 5}}, "neighbours_Å": "O 1.87, O 1.99, O 2.11, O 2.15, O 2.19", "guest's_Bader_charge_e": 2.0, "cell's_moment_μB": 0, "highest_filled_level": {"over_the_film's_valence_edge_eV": 0.83, "share_on_the_guest": 0.47}, "lowest_empty_level": {"over_the_film's_valence_edge_eV": 2.52, "share_on_the_guest": 0.53}, "atoms_within_3.6_Å_of_the_guest_xyz": "O 0.00 -1.82 0.42; O -1.11 0.97 1.34; O -0.20 1.94 -0.80; O 0.19 -0.90 -1.94; O 1.06 -0.11 1.91; Hf 2.85 0.46 0.86; Hf 1.82 -2.26 -0.89; O -3.12 0.08 -0.08; Hf -2.31 2.16 0.06; O 1.91 2.45 0.91; Al 1.29 3.03 -0.60; Hf 1.00 -2.25 2.36; Hf -0.57 0.51 3.33; O 3.22 -1.50 0.56"}}}, "+4": {"mean_from_its_crystal_eV": {"r²SCAN": -0.59, "r²SCAN+rVV10": -0.82, "PBEsol": -0.32}, "mean_from_the_free_atom_eV": {"r²SCAN": -7.01, "r²SCAN+rVV10": -7.58, "PBEsol": -8.02, "HSE06": -7.77, "DD-PBE0": -8.11}, "r²SCAN_lowest_sites": {"cell 1": {"from_its_crystal_eV": -0.18, "charge_correction_in_that_eV": 1.93, "film's_bonds_changed": {"broken": {"Al–O": 16, "Hf–O": 5}, "made": {"Al–O": 11, "Hf–O": 6}}, "neighbours_Å": "O 1.95, O 1.98, O 2.05, O 2.11, O 2.21, O 2.33", "guest's_Bader_charge_e": 2.46, "cell's_moment_μB": 1.0, "guest's_Hirshfeld_moment_μB": 0.75, "highest_filled_level": {"over_the_film's_valence_edge_eV": 1.37, "share_on_the_guest": 0.63}, "lowest_empty_level": {"over_the_film's_valence_edge_eV": 2.54, "share_on_the_guest": 0.57}, "atoms_within_3.6_Å_of_the_guest_xyz": "O 0.79 -1.48 1.00; O -0.51 1.37 1.34; O -1.02 -0.31 -1.76; O 0.71 1.83 -0.78; O -1.74 -1.23 0.58; O 2.26 -0.09 -0.55; Al -0.66 -2.40 1.49; Al -0.20 3.06 0.11; Al -2.20 -1.76 -1.32; Hf 2.71 -0.65 1.39; O -0.63 -2.76 -1.34; Al 2.53 1.79 -0.55; O 2.57 1.48 1.31; Hf 0.20 -1.58 -3.02; O 1.55 -0.02 -3.21; Hf -2.47 1.15 -2.34"}, "cell 2": {"from_its_crystal_eV": -0.99, "charge_correction_in_that_eV": 1.48, "film's_bonds_changed": {"broken": {"Al–O": 11, "Hf–O": 15}, "made": {"Al–O": 8, "Hf–O": 13}}, "neighbours_Å": "O 1.95, O 1.96, O 1.98, O 2.02, O 2.05, O 2.71", "guest's_Bader_charge_e": 2.48, "cell's_moment_μB": 1.0, "guest's_Hirshfeld_moment_μB": 0.76, "highest_filled_level": {"over_the_film's_valence_edge_eV": 2.19, "share_on_the_guest": 0.64}, "lowest_empty_level": {"over_the_film's_valence_edge_eV": 3.24, "share_on_the_guest": 0.58}, "atoms_within_3.6_Å_of_the_guest_xyz": "O 1.88 0.51 -0.05; O -1.78 -0.65 0.54; O -0.89 1.09 -1.40; O -0.05 -1.63 -1.19; O -0.47 1.32 1.50; O -0.17 -1.39 2.32; Al -1.45 0.01 2.29; Al 2.39 0.19 -1.70; Hf -1.90 -2.31 -0.77; Al -1.04 2.89 0.98; O 1.42 0.95 -2.89; O 2.35 0.32 2.45; O 2.39 -1.54 -1.91; Al -0.30 1.66 -2.98; O -2.71 -0.97 -1.99; O 0.20 3.58 -0.18"}}}, "+5": {"mean_from_its_crystal_eV": {"r²SCAN": -0.19, "r²SCAN+rVV10": -0.44, "PBEsol": -0.2}, "mean_from_the_free_atom_eV": {"r²SCAN": -6.61, "r²SCAN+rVV10": -7.2, "PBEsol": -7.9, "HSE06": -7.46, "DD-PBE0": -7.8}, "r²SCAN_lowest_sites": {"cell 1": {"from_its_crystal_eV": 0.55, "charge_correction_in_that_eV": 2.98, "film's_bonds_changed": {"broken": {"Al–O": 17, "Hf–O": 5}, "made": {"Al–O": 11, "Hf–O": 6}}, "neighbours_Å": "O 1.88, O 1.95, O 1.95, O 2.00, O 2.23, O 2.24", "guest's_Bader_charge_e": 2.82, "cell's_moment_μB": 0, "lowest_empty_level": {"over_the_film's_valence_edge_eV": 1.76, "share_on_the_guest": 0.61}, "atoms_within_3.6_Å_of_the_guest_xyz": "O -0.55 1.12 1.40; O -0.99 -0.30 -1.65; O 0.75 -1.47 1.03; O 0.67 1.74 -0.73; O 2.16 -0.15 -0.51; O -1.74 -1.28 0.59; Al -0.68 -2.45 1.52; Al -0.24 3.08 0.07; Al 2.54 1.73 -0.51; Al -2.22 -1.81 -1.28; O -0.65 -2.80 -1.30; Hf 2.72 -0.75 1.44; O 2.54 1.37 1.33; Hf 0.18 -1.70 -3.01; O 1.50 -0.10 -3.16; O -1.89 2.83 -1.13; Al 2.83 -0.62 -2.11"}, "cell 2": {"from_its_crystal_eV": -0.93, "charge_correction_in_that_eV": 2.54, "film's_bonds_changed": {"broken": {"Al–O": 11, "Hf–O": 15}, "made": {"Al–O": 8, "Hf–O": 13}}, "neighbours_Å": "O 1.84, O 1.91, O 1.92, O 1.93, O 1.98", "guest's_Bader_charge_e": 2.85, "cell's_moment_μB": 0, "lowest_empty_level": {"over_the_film's_valence_edge_eV": 2.58, "share_on_the_guest": 0.58}, "atoms_within_3.6_Å_of_the_guest_xyz": "O -0.82 1.04 -1.28; O 0.08 -1.70 -0.87; O -1.63 -0.72 0.72; O 1.88 0.41 0.09; O -0.35 1.15 1.58; Al -1.36 -0.08 2.48; Al 2.50 0.12 -1.54; O -0.20 -1.50 2.68; Hf -1.86 -2.41 -0.57; O 1.45 0.85 -2.69; Al -0.92 2.80 1.22; O -2.57 -1.02 -1.82; Al -0.24 1.64 -2.88; O 2.45 -1.61 -1.74; O 0.27 3.47 -0.02; Hf -3.00 1.07 -1.49; O 2.36 0.21 2.61; O -2.62 2.37 0.56"}}}}, "doubts": ["Some of these results are doubtful; see the notes after them."], "notes_on_the_results": {"doubts": ["At charge 0 in cell 1, the film ends 0.44 eV lower in r²SCAN once the guest is taken out again, and that gain isn't counted.", "At charge +1 in cell 1, the film ends 0.33 eV lower in r²SCAN once the guest is taken out again, and that gain isn't counted.", "At charge +2 in cell 1, in PBEsol, much of the spin lies in the film, away from the guest.", "At charge +2 in cell 1, the film ends 0.33 eV lower in r²SCAN once the guest is taken out again, and that gain isn't counted.", "At charge +2, the cells' sites rank quite differently in PBEsol than in r²SCAN, so the mean there is probably too high, and its levels unsure.", "At charge +3 in cell 1, the film ends 0.33 eV lower in r²SCAN once the guest is taken out again, and that gain isn't counted.", "At charge +3 in cell 2, the program questions the state or energy in HSE06 (unconfirmed_nonmagnetic_state).", "At charge +3, the cells' sites rank quite differently in PBEsol than in r²SCAN, so the mean there is probably too high, and its levels unsure.", "At charge +4 in cell 1, the film ends 0.33 eV lower in r²SCAN once the guest is taken out again, and that gain isn't counted.", "At charge +5 in cell 1, the film ends 0.33 eV lower in r²SCAN once the guest is taken out again, and that gain isn't counted."]}, "run_times": ["the guest's starting places, by geometry alone, 2 runs: 7 to 8 s each on 4 vCPUs (AMD EPYC 9755).", "relaxations with a learned potential, and not DFT, 24 runs (113 atoms): 6 to 22 s each on one shared H100.", "relaxations at each charge, in r²SCAN at the searches' cutoff, in our DFT code, 2 runs (113 atoms): 313 to 326 s each on one H100.", "relaxations at each charge, in r²SCAN at the searches' cutoff, in our DFT code, 8 runs (113 atoms): 353 to 2,892 s each on 4 vCPUs (AMD EPYC 9755).", "single points in r²SCAN, then r²SCAN+rVV10, then PBEsol, with the search for lower states, in our DFT code, 14 runs (112 to 113 atoms): 82 to 735 s each on 8 vCPUs (AMD EPYC, AMD EPYC 9755).", "single points in HSE06, then DD-PBE0, with the search for lower states, in our DFT code, 2 runs (112 atoms): 20 to 22 s each on one H200.", "relaxations of the film with the guest taken out, in r²SCAN at the searches' cutoff, in our DFT code, 9 runs (112 atoms): 199 to 1,313 s each on 4 vCPUs (AMD EPYC 9755).", "single points in r²SCAN, with the search for lower states, in our DFT code, 9 runs (112 atoms): 81 to 603 s each on 8 vCPUs (AMD EPYC 9755).", "single points in HSE06, then DD-PBE0, with the search for lower states, in our DFT code, 12 runs (113 atoms): 17 to 58 s each on one H100.", "the free atom in r²SCAN, in our DFT code (1 atoms): 62 s on 8 vCPUs (AMD EPYC).", "the free atom in r²SCAN+rVV10, in our DFT code (1 atoms): 88 s on 8 vCPUs (AMD EPYC).", "the free atom in PBEsol, in our DFT code (1 atoms): 135 s on 8 vCPUs (AMD EPYC).", "the free atom in HSE06, in our DFT code (1 atoms): 79 s on 8 vCPUs (AMD EPYC).", "the free atom in DD-PBE0, in our DFT code (1 atoms): 81 s on 8 vCPUs (AMD EPYC).", "the guest's own crystal, relaxed in r²SCAN, in our DFT code (1 atoms): 11 s on 8 vCPUs (AMD EPYC).", "the guest's own crystal, relaxed in r²SCAN+rVV10, in our DFT code (1 atoms): 13 s on 8 vCPUs (AMD EPYC).", "the guest's own crystal, relaxed in PBEsol, in our DFT code (1 atoms): 10 s on 8 vCPUs (AMD EPYC)."]}